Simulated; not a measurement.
{"formula": "Co2NbSn", "space_group": "Fm-3m", "property": "magnetic moments under pressure", "method": {"name": "r²SCAN, from cells of slightly less and more volume with the shape and atoms relaxed, at 0 K", "program": "dft", "known_error": "In our tests of r²SCAN on three strongly magnetic metals, the net moment's fall with pressure was within 12% of the measured one in two of them, but three times too small in YFe₂, and in 29 crystals whose d ln m/d ln V was 1 or more, another meta-GGA found no magnetic order in half, and typically differed by a factor of two in the rest."}, "notes": ["The values leave out spin–orbit coupling.", "The remaining notes are on the crystal's structure and ground state.", "r²SCAN puts the magnetic metals Cr, Fe and Co too low in energy beside many of their compounds, so one that has been made can seem unstable, most of all where that element is among its competing phases.", "r²SCAN can give a metal moments that are too large, or that the real one lacks, and can choose the wrong order."], "values": {"log_moment_slope_with_log_volume": 0.3, "hydrostatic_bulk_modulus_GPa": 187}, "structure": {"cell": {"a": 6.161}, "sites": [["Co", "8c", 0.25, 0.25, 0.25], ["Nb", "4a", 0, 0, 0], ["Sn", "4b", 0.5, 0.5, 0.5]], "relaxed_in": "r²SCAN", "starting_structure": "a calculated one from the Open Quantum Materials Database"}, "ground_state": {"method": "r²SCAN", "program": "dft", "energy_above_hull_meV_per_atom": 95, "magnetic_order": "ferromagnetic"}, "notes_on_the_results": {"notes": ["With 2% less and more volume (steps of 0.02 in ln V), and the shape and atoms relaxed, in the same magnetic order, the pressure changes by +3.91 and −3.56 GPa, which is a bulk modulus of 187 GPa.", "The integral of the spin density's size, which is 0.82 μB per atom, changes by −0.56% when squeezed and by +0.62% when stretched, so d ln m/d ln V is 0.30. The net moment changes by −0.001 and 0.000 μB per formula unit.", "The remaining notes are on the crystal's structure and ground state.", "The crystal's relaxation began in space group Pmma with 16 atoms in the primitive cell, and ended within 0.03 Å of the higher symmetry of space group Fm-3m."]}, "run_times": {"this_property": ["r²SCAN relaxation in a fixed cell, 6 runs (16 atoms, 360 k-points, spin-polarised): from 29 s (1 step) to 49 s (3 steps) on 16 vCPUs (AMD EPYC), summing to 3.7 min."]}}